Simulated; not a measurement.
{"formula": "Pd3Ga7", "space_group": "Im-3m", "property": "surface energy and work function", "of": {"face": "(1 1 1)", "termination": "Ga, with Pd3Ga3 at 0.77 Å beneath it as cut"}, "method": {"name": "r²SCAN on a slab", "program": "dft", "known_error": "In our r²SCAN tests, work functions were 0.2 eV too low on average and up to 0.7 (37 faces of 16 crystals), and five elements' mean surface energies within 21% of measurement; compounds' are untested."}, "notes": ["The surface stress is rough: in our test on one face of a metal, it went from 0.8 to 1.9 N/m with the mesh and the thickness.", "The cut parts a slightly buckled plane of atoms, and a face that ends in the whole plane can have very different values.", "The cut breaks 13.5 Pd–Ga (2.58 to 2.59 Å), 10.5 Ga–Ga (2.62 to 3.10 Å) and 2.2 Pd–Pd (2.74 Å) bonds per nm², for the two new faces together.", "The slab is bare and stoichiometric. A learned potential (PET-OMat) chose its cut and starting positions, from which r²SCAN relaxed it. A reconstruction may have been missed, and no other thickness was tried."], "structure": {"cell": {"a": 8.78}, "sites": [["Pd", "12e", 0.3437, 0, 0], ["Ga", "12d", 0.25, 0, 0.5], ["Ga", "16f", 0.1638, 0.1638, 0.1638]], "relaxed_in": "r²SCAN", "starting_structure": "a calculated one from the Materials Project", "slab": {"atoms": 100, "thickness_A": 12.7, "surface_cell": {"a": 12.42, "b": 12.42, "gamma": 60.0}}}, "values": {"surface_energy_J_per_m2": 0.95, "work_function_eV": 4.2, "tensile_surface_stress_averaged_over_directions_N_per_m": -0.3, "outer_atoms_move_out_from_slab_middle_A": {"Ga": -0.44}}, "ground_state": {"method": "r²SCAN", "program": "dft", "energy_above_hull_meV_per_atom": 0, "magnetic_order": "none"}, "run_times": {"this_property": ["The learned potential PET-OMat, first guess at the structure, which DFT may not use (20 atoms): 9 s on 4 vCPUs (AMD EPYC).", "The learned potential PET-OMat, screening and relaxations of candidate slabs, 3 runs (at most 112 atoms): from 71 s (1 face) to 6.4 min (7 faces) on 16 vCPUs (AMD EPYC), summing to 9.7 min.", "r²SCAN relaxation in a fixed cell, 6 runs (cell with vacuum): from 47 s (40 atoms, 25 k-points, 5 steps) to 5.7 min (60 atoms, 25 k-points, 10 steps) on 16 vCPUs (AMD EPYC), summing to 15 min.", "r²SCAN single point, 9 runs: from 49 s (20 atoms, 704 k-points) to 4.2 min (60 atoms, 49 k-points, cell with vacuum) on 16 vCPUs (AMD EPYC), summing to 17 min.", "Together these used 11 vCPU-hours.", "These runs were for 6 cuts of its faces together."]}}